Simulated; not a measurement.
{"formula": "CuInTeS", "space_group": "Cc", "property": "vacancy", "of": {"defect": "S vacancy", "charge": 0}, "method": {"name": "r²SCAN+rVV10 supercell, relaxed in a fixed cell", "program": "dft", "known_error": "In 25 pure metals the vacancy's energy was 0.3 eV from the measured one on average and up to 1.1 eV off, and five vacancies other than O's in compounds with a gap were 0.2 to 1.1 eV too low; no alloy or metallic compound was checked, and of magnetic compounds only two oxides, whose O vacancies were 0.3 and 0.9 eV too high."}, "notes": ["It is in a supercell of 64 atoms that repeats every 11.7 Å.", "In the compound the chemical potential of S is at most its element's, and wherever it is lower, the vacancy costs less by as much.", "Only the neutral defect was calculated, though in a crystal with a gap a charged one may cost less.", "The values leave out spin–orbit coupling.", "The remaining notes are on the crystal's structure and ground state.", "r²SCAN+rVV10 puts Cu's and Ag's filled d levels too high, so such a compound's gap is typically 0.6 to 1.1 eV too narrow, and can close."], "values": {"formation_energy_with_its_atom_put_in_its_element_eV": 2.42, "the_same_with_no_atom_moved_eV": 3.54, "element_as": "orthorhombic S₈ (space group Fddd)", "change_of_net_moment_muB": 0.0}, "structure": {"cell": {"a": 8.259, "b": 8.261, "c": 7.165, "beta": 125.06}, "sites": [["Cu", "4a", 0, 0.0969, 0], ["In", "4a", 0.0433, 0.3608, 0.5004], ["Te", "4a", 0.379, 0.1437, 0.2488], ["S", "4a", 0.4136, 0.3882, 0.7514]], "relaxed_in": "r²SCAN+rVV10", "starting_structure": "a calculated one from the Open Quantum Materials Database"}, "ground_state": {"method": "r²SCAN+rVV10", "program": "dft", "energy_above_hull_meV_per_atom": 23, "magnetic_order": "none"}, "notes_on_the_results": {"notes": ["Relaxing moves the nearest atoms: 2 Cu by 0.68 Å outwards on average; 2 In by 0.52 Å inwards on average. The distances that shorten by 0.4 Å or more, to under 3.6 Å, are 1 In–In from 4.03 to 3.01 Å, 1 Cu–In from 4.03 to 3.53 Å and 1 Cu–Cu from 3.92 to 3.41 Å.", "The crystal's gap in r²SCAN+rVV10 is 0.47 eV, and the vacancy leaves no level deep in it, and no free electrons or holes. Its filled levels lie in the valence band or near it, so any electrons that it frees lie that low, which doesn't rule out a deep donor.", "A learned potential (PET-OMat) gave DFT its first guess. It also pushed the atoms around this vacancy to look for other minima, and the lowest that it reached in that way led DFT to the same energy as another starting structure. DFT also started from the undistorted crystal, and that gave the form that counts. Also relaxed: the same site from its first guess, 0.08 eV higher (its largest move is Cu's 0.71 Å and its shortest new contact is Cu–In at 2.78 Å)."]}, "run_times": {"this_property": ["The learned potential PET-OMat, relaxations of a supercell with a vacancy (63 atoms, 1 defect position): 42 s on 16 vCPUs (Intel Xeon).", "r²SCAN+rVV10 relaxation in a fixed cell, 4 runs (9 k-points): from 79 s (64 atoms, 5 steps) to 2.3 min (63 atoms, 7 steps) on 16 vCPUs (Intel Xeon), summing to 6.5 min.", "r²SCAN+rVV10 single point, 9 runs (63 atoms): from 36 s (9 k-points) to 4.3 min (9 k-points, spin-polarised) on 16 vCPUs, summing to 20 min.", "r²SCAN+rVV10 single point (8 atoms, 72 k-points): 12 s on 4 vCPUs (Intel Xeon).", "Together these used 7.2 vCPU-hours.", "Its runs, timed or not, include those on the perfect crystal, but not any shared ones behind its element's energy."]}}